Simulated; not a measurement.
{"film": "amorphous La₂Si₂O₇", "guest": "Mn", "charge": "+2", "method": "Plane-wave PAW DFT in our DFT code, at Γ, in fixed periodic cells with one added atom of the guest. Many starts were proposed by a learned potential, and r²SCAN found every structure here, with a cutoff of 330 eV, coarse grids and a held total spin. Energies are single points at those structures, with a free spin and the program's search for lower electronic states, in r²SCAN, r²SCAN+rVV10 and PBEsol at 570 eV, and in HSE06 and DD-PBE0 at 510 eV. (The cutoffs are smooth, and the program's warnings quote their upper ends, 10% higher.) Another method may prefer another site, spin or path than r²SCAN's. DD-PBE0 is PBE0 with 1/ε∞ of exact exchange, here 0.31. A full shell with a wide gap was tested for a magnetic state only in r²SCAN. There is no spin–orbit coupling, and no thermal or zero-point term. A cell's highest filled and lowest empty Kohn–Sham levels are given where they lie at the guest, shifted for its images, which can put them outside the gap.", "cells": "The film is modelled by 6 periodic cells, with no surface, which were chosen from 8 for a low energy, a wide gap and few dangling bonds. First the learned potential PET-MAD-S 1.6 quenched them from the melt at a median rate of about 70 K/ps, with springs to keep hot anions from pairing. r²SCAN, in an earlier build of our DFT code, then aged each by keeping whichever of over 100 local disturbances lowered it, and r²SCAN+rVV10 relaxed it to zero stress. This record uses 2 of them.", "check_against_measurements": "This film and charge haven't been checked. In the method's main check, which it missed, singly charged ions' barriers in SiO₂ and As₂Se₃ were about a quarter too low. Six looser comparisons were from 56% too low to 31% too high, and four disputed or doubtful measurements were missed by factors of 2 to 9.", "known_errors": "Cells' barriers scatter by a median 21% of their mean. A missed chain leaves a barrier too high, and a missed site too low. Searched twice as hard from another seed, 11 barriers under 2.8 eV moved by a mean of 7% (37% at worst). Higher ones are usually too high: 11 moved by a mean of 12% (39% at worst), mostly downwards. The RPA, at r²SCAN's structures, differed from 113 full shells' barriers by a mean of 4%, and VASP's r²SCAN from 14 barriers by 1%. In cells four times as large, 9 barriers at charge +1 moved by a mean of 1.4%, and 3 other saddles weren't found again. Real films have rarer and deeper traps, and other defects, than a few small cells do.", "film_alone": {"atoms_in_a_cell": {"La": 20, "O": 70, "Si": 20}, "density_g_per_cm3": 4.71, "r²SCAN_permittivity_at_Γ_as_a_median_of_three_cells": {"static": 13.55, "optical": 3.24}, "gap_at_Γ_eV": {"r²SCAN": 4.78, "r²SCAN+rVV10": 4.72, "PBEsol": 4.19, "HSE06": 6.01, "DD-PBE0": 7.32}}, "definitions": "A cell's barrier is the highest top on the lowest chain of hops found that takes the guest from its lowest site to a site at least 10 Å away, and counts from the lowest site. The search, in r²SCAN, pulled the guest from the low sites in many directions, ran elastic bands between some of them, converged the saddles that mattered, and relaxed to both sides of each. The other methods were run only at the first site and r²SCAN's one or two highest tops, so they can miss their own highest. It's that atom's own barrier, with no field and no other defect. The charge is the whole cell's, and the barrier has no correction for its images. The film's strain energy is that of its atoms as they stand, with the guest taken away, over the untouched film. Its lasting change compares the last site with the first, each emptied and relaxed. Two of the film's atoms count as bonded up to 0.33 Å over their covalent radii's sum, unless both are Si, Ge, B or P and they share two or more N, O or C neighbours. A bond is listed as broken or made only if their distance also changes by over 0.5 Å, and a metal's contacts with metals, Si or Ge aren't listed.", "this_charge's_mean_energy_over_the_stablest_at_mid-gap_eV": {"r²SCAN": 0.0, "HSE06": 0.0}, "mean_barrier_eV": {"r²SCAN": 2.75, "r²SCAN+rVV10": 2.77, "PBEsol": 2.38, "HSE06": 2.7, "DD-PBE0": 2.75}, "methods_spread_percent_of_r²SCAN's": 14, "methods_agree_on_the_cells'_order": false, "rates": {"about": "log₁₀ of the rate a second of such a move, from each method's mean barrier, with an assumed prefactor of 10¹³ a second, no field, and the film and the charge unchanged. An error of 0.2 eV is 1.5 powers of ten at 400 °C.", "100 °C": {"r²SCAN": -24.1, "r²SCAN+rVV10": -24.4, "PBEsol": -19.1, "HSE06": -23.5, "DD-PBE0": -24.1, "r²SCAN's_slowest_and_fastest_cells": [-24.7, -23.6]}, "400 °C": {"r²SCAN": -7.6, "r²SCAN+rVV10": -7.7, "PBEsol": -4.8, "HSE06": -7.2, "DD-PBE0": -7.6, "r²SCAN's_slowest_and_fastest_cells": [-7.9, -7.3]}}, "by_cell": {"cell 1": {"search": "6 paths that a learned potential proposed, 738 pulls and 16 bands met 245 sites and 79 converged saddles, in 29,724 force calls, of which the last 7,203 gained little or nothing. It had gone on from a lower site that was found after it first ended.", "barrier_eV": {"r²SCAN": 2.71, "r²SCAN+rVV10": 2.71, "PBEsol": 2.44, "HSE06": 2.75, "DD-PBE0": 2.82}, "r²SCAN": {"lowest_site": {"film's_bonds_changed": {"broken": {"La–O": 26}, "made": {"La–O": 25}}, "neighbours_Å": "O 2.08, O 2.10, O 2.20, O 2.25, O 2.29, O 2.39", "guest's_Bader_charge_e": 1.53, "cell's_moment_μB": 5.0, "guest's_Hirshfeld_moment_μB": 4.51, "highest_filled_level": {"over_the_film's_valence_edge_eV": 1.26, "share_on_the_guest": 0.64}, "film's_strain_energy_eV": 2.33, "atoms_within_3.6_Å_of_the_guest_xyz": "O 1.65 0.14 1.25; O 0.34 -0.31 -2.05; O -1.50 1.43 -0.73; O 0.30 -2.21 0.36; O -1.33 -0.01 1.87; O -1.87 -1.29 -0.71; Si -1.27 -2.62 -0.07; O 2.24 1.92 -0.84; La 1.36 2.44 1.67; Si 1.65 -0.23 -2.97; Si -2.03 2.77 -0.02; La -1.82 0.14 -2.92; Si 1.71 -3.01 0.02; La -3.38 0.02 0.75; Si -0.87 -0.02 3.42"}, "highest_top": {"distance_from_the_lowest_site_Å": 2.8, "film's_bonds_changed_since_then": {"broken": {"La–O": 8}, "made": {"La–O": 8}}, "neighbours_Å": "O 2.05, O 2.06, O 2.08, O 2.25, O 2.27, La 2.97", "guest's_Bader_charge_e": 1.49, "cell's_moment_μB": 5.0, "guest's_Hirshfeld_moment_μB": 4.46, "highest_filled_level": {"over_the_film's_valence_edge_eV": 0.86, "share_on_the_guest": 0.58}, "lowest_empty_level": {"over_the_film's_valence_edge_eV": 3.9, "share_on_the_guest": 0.6}, "film's_strain_energy_eV": 2.81, "atoms_within_3.6_Å_of_the_guest_xyz": "O -1.50 -1.12 -0.85; O -1.00 1.80 -0.04; O 0.36 0.73 1.91; O 1.44 -1.67 -0.39; O 0.57 -0.20 -2.19; Si -0.49 2.10 1.48; Si -1.01 -0.68 -2.42; O 2.19 1.80 -0.45; Si 1.85 -1.20 -1.92; La 2.80 0.12 0.98; O -1.73 -1.94 1.50; Si -2.35 -2.25 0.02; O -1.77 0.63 -2.85"}, "hops": [{"top_eV": 2.43, "neighbours_at_the_top_Å": "O 2.04, O 2.08, O 2.19, O 2.27", "next_site_eV": 1.53, "neighbours_there_Å": "O 1.99, O 2.08, O 2.09, O 2.11", "guest_moves_Å": 4.2, "film's_largest_move_Å": 1.4, "lesser_sites_passed": 3}, {"top_eV": 2.42, "neighbours_at_the_top_Å": "O 2.06, O 2.06, O 2.11, O 2.16, O 2.60, La 2.96", "next_site_eV": -0.01, "neighbours_there_Å": "O 2.07, O 2.10, O 2.20, O 2.23, O 2.31, O 2.46", "guest_moves_Å": 4.2, "film's_largest_move_Å": 1.4, "lesser_sites_passed": 4}, {"top_eV": 2.71, "neighbours_at_the_top_Å": "O 2.05, O 2.06, O 2.08, O 2.25, O 2.27, La 2.97", "next_site_eV": 0.84, "neighbours_there_Å": "O 2.14, O 2.15, O 2.18, O 2.26, O 2.37", "guest_moves_Å": 5.5, "film's_largest_move_Å": 1.1, "lesser_sites_passed": 1}, {"top_eV": 2.68, "neighbours_at_the_top_Å": "O 1.90, O 2.01, O 2.12, O 2.19, O 2.63", "next_site_eV": 1.52, "neighbours_there_Å": "O 1.97, O 2.04, O 2.14, O 2.24, O 2.31", "guest_moves_Å": 4.2, "film's_largest_move_Å": 2.1, "lesser_sites_passed": 4}, {"top_eV": 2.48, "neighbours_at_the_top_Å": "O 1.95, O 1.98, O 2.03, O 2.58", "next_site_eV": 2.09, "neighbours_there_Å": "O 2.01, O 2.03, O 2.05, O 2.10, O 2.48", "guest_moves_Å": 1.2, "film's_largest_move_Å": 1.3}, {"top_eV": 2.56, "neighbours_at_the_top_Å": "O 1.97, O 2.00, O 2.02", "next_site_eV": 1.89, "neighbours_there_Å": "O 1.99, O 2.02, O 2.06, O 2.15", "guest_moves_Å": 4.4, "film's_largest_move_Å": 1.4, "lesser_sites_passed": 3}], "film's_bonds_changed_at_the_end": {"broken": {"La–O": 10}, "made": {"La–O": 11}}, "lasting_change_in_the_film_eV": 0.14}}, "cell 2": {"search": "6 paths that a learned potential proposed, 129 pulls (4 of them drawing together atoms of the film that had lost a bond) and 9 bands met 98 sites and 22 converged saddles, in 7,780 force calls, of which the last 3,758 gained little or nothing.", "barrier_eV": {"r²SCAN": 2.79, "r²SCAN+rVV10": 2.82, "PBEsol": 2.32, "HSE06": 2.64, "DD-PBE0": 2.67}, "r²SCAN": {"lowest_site": {"film's_bonds_changed": {"broken": {"La–O": 8, "Si–O": 1}, "made": {"La–O": 5, "Si–O": 1}}, "neighbours_Å": "O 1.93, O 1.96, O 2.00, O 2.13", "guest's_Bader_charge_e": 1.46, "cell's_moment_μB": 5.0, "guest's_Hirshfeld_moment_μB": 4.4, "highest_filled_level": {"over_the_film's_valence_edge_eV": 1.19, "share_on_the_guest": 0.62}, "film's_strain_energy_eV": 2.77, "atoms_within_3.6_Å_of_the_guest_xyz": "O 0.25 -1.81 0.62; O -0.12 0.54 -1.88; O 0.70 0.96 1.61; O -1.96 0.48 0.67; O -0.55 2.84 -0.61; La 1.70 2.27 -1.50; La -2.39 1.56 -1.49; Si 2.16 1.56 1.88; Si 0.73 -2.47 2.05; Si -3.02 -0.66 1.28; O 2.96 1.51 0.48; O 0.37 -2.74 -2.05; La -1.31 1.48 2.82; O -2.86 -2.01 0.39"}, "highest_top": {"distance_from_the_lowest_site_Å": 3.4, "film's_bonds_changed_since_then": {"broken": {"La–O": 11, "Si–O": 1}, "made": {"La–O": 12, "Si–O": 1}}, "neighbours_Å": "O 1.83, O 1.96, O 2.08, La 2.99", "guest's_Bader_charge_e": 1.34, "cell's_moment_μB": 5.0, "guest's_Hirshfeld_moment_μB": 4.34, "highest_filled_level": {"over_the_film's_valence_edge_eV": 0.66, "share_on_the_guest": 0.5}, "lowest_empty_level": {"over_the_film's_valence_edge_eV": 2.83, "share_on_the_guest": 0.65}, "film's_strain_energy_eV": 3.79, "atoms_within_3.6_Å_of_the_guest_xyz": "O -1.45 -0.96 0.55; O 1.29 0.03 -1.47; O 1.81 -0.45 0.94; Si 2.58 -0.38 -0.53; O 0.93 2.65 -0.33; La 1.01 1.95 2.03; La -1.89 -1.73 -1.67; O -1.90 0.87 -2.28; O -1.42 1.86 2.41; La 0.46 1.60 -3.14"}, "hops": [{"top_eV": 2.4, "neighbours_at_the_top_Å": "O 1.95, O 2.00, O 2.08, O 2.23", "next_site_eV": 1.27, "neighbours_there_Å": "O 1.90, O 1.99, O 2.11, O 2.14", "guest_moves_Å": 1.6, "film's_largest_move_Å": 1.6, "lesser_sites_passed": 2}, {"top_eV": 2.36, "neighbours_at_the_top_Å": "O 1.99, O 2.01, O 2.08, O 2.22", "next_site_eV": 1.16, "neighbours_there_Å": "O 1.88, O 2.01, O 2.12, O 2.19", "guest_moves_Å": 0.1, "film's_largest_move_Å": 1.3, "lesser_sites_passed": 4}, {"top_eV": 2.1, "top_is": "a site with next to no barrier beside it", "neighbours_at_the_top_Å": "O 1.87, O 2.01, O 2.21, O 2.29, O 2.41", "next_site_eV": 1.16, "neighbours_there_Å": "O 1.87, O 2.02, O 2.15, O 2.16", "guest_moves_Å": 0.1, "film's_largest_move_Å": 0.4, "lesser_sites_passed": 1}, {"top_eV": 2.79, "neighbours_at_the_top_Å": "O 1.83, O 1.96, O 2.08, La 2.99", "next_site_eV": 0.8, "neighbours_there_Å": "O 1.99, O 2.03, O 2.12, O 2.18, O 2.21", "guest_moves_Å": 5.3, "film's_largest_move_Å": 1.7, "lesser_sites_passed": 2}, {"top_eV": 2.26, "neighbours_at_the_top_Å": "O 1.99, O 2.10, O 2.20, O 2.22, O 2.65", "next_site_eV": 0.76, "neighbours_there_Å": "O 2.02, O 2.03, O 2.09, O 2.14, O 2.63", "guest_moves_Å": 4.5, "film's_largest_move_Å": 1.6, "lesser_sites_passed": 2}, {"top_eV": 2.3, "neighbours_at_the_top_Å": "O 1.92, O 1.96, O 2.64, La 3.04", "next_site_eV": 1.43, "neighbours_there_Å": "O 2.00, O 2.07, O 2.25, O 2.35, O 2.58", "guest_moves_Å": 4.6, "film's_largest_move_Å": 1.5, "lesser_sites_passed": 3}], "film's_bonds_changed_at_the_end": {"broken": {"La–O": 9, "Si–O": 1}, "made": {"La–O": 9, "Si–O": 1}}, "lasting_change_in_the_film_eV": -0.3}}}, "run_times": ["further relaxations at one charge, in r²SCAN at the searches' cutoff, in our DFT code, 2 runs (111 atoms): 119 to 141 s each on one H100.", "a stretch of the search for hops, in r²SCAN at the searches' cutoff, in our DFT code, 6 runs (111 atoms): 625 to 2,373 s each on one H100.", "relaxations of the film with the guest taken out, in r²SCAN at the searches' cutoff, in our DFT code, 3 runs (110 atoms): 301 to 447 s each on 4 vCPUs (AMD EPYC 9755).", "single points in r²SCAN, with the search for lower states, in our DFT code, 9 runs (110 to 111 atoms): 88 to 1,360 s each on 8 vCPUs (AMD EPYC 9755).", "searches for saddles and their ends with a learned potential, and not DFT, 4 runs (111 atoms): 193 to 489 s each on one shared H100.", "saddles from proposed paths, in r²SCAN at the searches' cutoff, in our DFT code, 2 runs (111 atoms): 189 to 222 s each on one H100.", "single points in r²SCAN, then r²SCAN+rVV10, then PBEsol, with the search for lower states, in our DFT code, 5 runs (111 atoms): 350 to 526 s each on 8 vCPUs (AMD EPYC 9755).", "single points in HSE06, then DD-PBE0, with the search for lower states, in our DFT code, 5 runs (111 atoms): 32 to 43 s each on one H100.", "bands that could complete a lower chain, in r²SCAN at the searches' cutoff, in our DFT code (111 atoms): 81 s on one H100."]}